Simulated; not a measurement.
{"formula": "Sr6Bi2SbN", "space_group": "P2_1/c", "property": "spin–orbit splittings at the band edges", "method": {"name": "r²SCAN with spin–orbit coupling", "program": "dft", "known_error": "In our tests on 11 semiconductors with no atom heavier than tellurium, r²SCAN's split-off energies were typically 5% under the measured ones (in Carrier and Wei, arXiv:cond-mat/0403409), while its gaps are usually too narrow, and its spin splittings have had only one test against measurement (Sakano et al., arXiv:1205.3005)."}, "notes": ["The bands, and so the gap, were made self-consistent with spin–orbit coupling, with no atom moved.", "The crystal has an inversion, which with time reversal keeps every level twofold, so no band's spins are split.", "The remaining notes are on the crystal's structure and ground state.", "Without spin–orbit coupling, the gap in r²SCAN+rVV10 of a compound of Pb, Bi or Po can be far wider than the real one, as it is in PbTe and Bi₂Te₃.", "With spin–orbit coupling a gap in r²SCAN+rVV10 is usually too narrow, so it needn't be nearer the real one than the gap without."], "caution": "Some of these results are doubtful; see the notes after them.", "values": {"r²SCAN_gap_without_the_coupling_eV": 0.85, "r²SCAN_gap_with_the_coupling_eV": 0.68, "valence_top_at": "Γ", "conduction_bottom_at": "Γ", "valence_spin_splitting_meV": 0, "valence_spin_splitting_coefficient_α_eV_Å": 0, "conduction_spin_splitting_meV": 0, "conduction_spin_splitting_coefficient_α_eV_Å": 0}, "structure": {"cell": {"a": 7.754, "b": 8.151, "c": 13.561, "beta": 124.93}, "sites": [["Sr", "4e", 0.1713, 0.1754, 0.4526], ["Sr", "4e", 0.2774, 0.72, 0.4482], ["Sr", "4e", 0.3699, 0.0356, 0.2742], ["Bi", "4e", 0.2321, 0.0634, 0.7497], ["Sb", "2a", 0, 0, 0], ["N", "2d", 0.5, 0, 0.5]], "relaxed_in": "r²SCAN+rVV10", "starting_structure": "a calculated one from the Alexandria database"}, "ground_state": {"method": "r²SCAN+rVV10", "program": "dft", "energy_above_hull_meV_per_atom": 116, "magnetic_order": "none"}, "notes_on_the_results": {"notes": ["Without the coupling, the valence edge at Γ has three levels within 219 meV. With it, the second pair of levels there lies 60 meV lower than the first, and the third 413 meV lower. The closest fit to one threefold level has a split-off energy of 336 meV. That doesn't count as a value, since without the coupling another level lies only 160 meV beyond them, and may be among those pairs.", "Without the coupling, the conduction edge isn't a threefold level that lies clear of the other bands, so it gets no split-off energy."]}, "run_times": {"this_property": ["r²SCAN single point (20 atoms, 18 k-points): 20 s on 4 vCPUs (AMD EPYC).", "r²SCAN single point (20 atoms, 60 k-points): 14 s on 16 vCPUs (AMD EPYC).", "r²SCAN single point with band energies, 2 runs (20 atoms, 36 k-points): 16 s (bands at 11 k-points) and 37 s (bands at 91 k-points) on 16 vCPUs (AMD EPYC).", "r²SCAN+SOC single point with band energies (20 atoms, 24 k-points, with a search for the band edges over many further k-points): 38 s on 16 vCPUs (AMD EPYC).", "Together these used 29 vCPU-minutes."]}}